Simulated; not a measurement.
{"formula": "Cs3Ca2US6", "space_group": "C2/m", "property": "magnetic ground state among collinear orders", "method": {"name": "r²SCAN+rVV10", "program": "dft", "known_error": "On compounds of Ce, Yb and the actinides in our tests, it told rightly whether a magnet has a net moment or is an antiferromagnet in 29 of 41, and gave moments to 30 of 43 that have no magnetic order. Its competing phases and elements may have used any of our builds. Put on one zero, their energies agreed within 0.13 meV per atom in nine of ten, but about one magnetic run in fifty ended in another state."}, "notes": ["The moments are spins alone, and a site's is that within a sphere whose radius is about 0.4 of its atom's shortest bond.", "A label such as S1 counts that element's sites, in the structure's order.", "The values with spin–orbit coupling rest on a further run, with no atom moved and the spins started along c. All the others leave it out. A small change in an actinide's spin doesn't show that the coupling matters little.", "A partly filled 5f shell has several states in r²SCAN, and a calculation can end in one that is up to 0.1 eV per atom above the lowest, with another gap and another ranking of the magnetic orders.", "The moments on uranium are the spins alone, without the orbital moment, which opposes the spin and is usually as large or larger. The real moments on uranium, and their order, may be quite different, or they may vanish.", "r²SCAN puts the filled 5f levels of uranium too high and the empty ones too low, so the real gap may be much wider than r²SCAN's.", "With spin–orbit coupling a gap in r²SCAN+rVV10 is usually too narrow, so it needn't be nearer the real one than the gap without."], "caution": "Some of these results are doubtful; see the notes after them.", "structure": {"cell": {"a": 7.12, "b": 12.319, "c": 8.322, "beta": 106.44}, "sites": [["Cs", "2a", 0, 0, 0], ["Cs", "4g", 0, 0.3255, 0], ["Ca", "4h", 0, 0.166, 0.5], ["U", "2d", 0, 0.5, 0.5], ["S", "4i", 0.2524, 0, 0.6861], ["S", "8j", 0.216, 0.3448, 0.682]], "relaxed_in": "r²SCAN+rVV10", "starting_structure": "a calculated one from the Alexandria database"}, "values": {"magnetic_order": "ferromagnetic", "kind_of_order_is_decided_in_this_method": false, "net_moment_μB_per_formula_unit": 1.0, "magnetisation_T": 0.033, "site_moments_μB": {"U": 1.21, "S1": -0.05, "S2": -0.05}, "with_spin_orbit": {"sizes_of_spin_moments_μB": {"U": 1.1}, "net_spin_moment_μB_per_formula_unit": 0.93}, "without_it_on_the_same_k_points": {"sizes_of_spin_moments_μB": {"U": 1.21}, "net_spin_moment_μB_per_formula_unit": 1.0}, "list_of_orders": [{"order": "spins opposed in 2/3 of the U–U pairs at 7.12 Å and none at 8.32 Å", "energy_meV_per_magnetic_atom": -0.2}, {"order": "spins opposed in none of the U–U pairs at 7.12 Å and all at 8.32 Å", "energy_meV_per_magnetic_atom": -0.2}, {"order": "spins opposed in 2/3 of the U–U pairs at 7.12 Å and all at 8.32 Å", "energy_meV_per_magnetic_atom": -0.1}, {"order": "parallel spins", "energy_meV_per_magnetic_atom": 0}]}, "ground_state": {"method": "r²SCAN+rVV10", "program": "dft", "energy_above_hull_meV_per_atom": 0}, "notes_on_the_results": {"notes": ["By their coarse meshes of k-points, the list's energies can be several meV off.", "The magnetic order is undecided, since the lowest states are too close to rank with confidence. One of them has opposed spins and no net moment, and the values are for another. The spins lie 7.1 Å or more apart and hardly couple, so they would be paramagnetic at all but the lowest temperatures.", "No state is clearly lower than this one, of those found from seven collinear starts. The list's distances and energies, per U, are from rougher runs with fewer k-points, on the structure relaxed from parallel spins. With the full k-points, and relaxed only where that promised a gain, the best other state lies 0.1 meV per U lower. That is so slight that parallel spins are shown by convention. The list leaves out the state without moments, which lies at +662."]}}